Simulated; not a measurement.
{"property": "hyperfine couplings of a paramagnetic defect, as ESR and ENDOR would see them", "host": "4H-SiC", "formula": "SiC", "defect": "Mg on a site of Si next to N on a site of C", "symbol": "Mg_Si–N_C", "charge": 0, "spin_S": "1/2", "lies_on": "the hexagonal site of C and the quasi-cubic site of Si", "method": "Every coupling is calculated by DFT, and not measured, in the plane-wave PAW program VASP 6.6.1 (a patched build), with the tensors as in Szász, Hornos, Marsman and Gali (Phys. Rev. B 88, 075202). Each is under its method's name: the screened hybrid HSE06; DD-PBE0, an unscreened hybrid with a share of 1/ε∞ = 0.151 of exact exchange (with ε∞ from r²SCAN in our DFT code); the meta-GGA r²SCAN; or the GGA PBEsol. With less exact exchange a trapped carrier tends to spread further. The cell has 160 sites, on r²SCAN's lattice from our DFT code, with the Γ point alone, a cutoff of 405 eV and the PAW files C, Mg_pv, N and Si_GW. The starting structure and the spin came from an earlier search over sites, shapes and spins, in r²SCAN and HSE06 in our DFT code. HSE06 relaxed it at that spin, aiming at forces under 0.05 eV/Å. Each method was then made self-consistent at that one structure and spin, from HSE06's orbitals. To show the one k-point's error, which is probably smaller in the hybrids, PBEsol was also run on a 2×2×2 Monkhorst–Pack mesh. The contact term includes VASP's perturbative term for the core's polarisation at C and N, which VASP finds with a GGA's potential in every method. It leaves out the frozen core's polarisation at Mg and Si. The calculation is scalar-relativistic, with no spin–orbit coupling, and so has no g shift and no orbital term. It has no vibrations either. Nuclear spins, moments and abundances are from EasySpin's table, after Stone (IAEA INDC(NDS)-0658 and 0650).", "lab_check": "For nuclei other than transition-metal guests' own, the method passed its check against 73 measured couplings of 45 centres: HSE06's median error in a coupling's size was 7%, with 65 within 30%. DD-PBE0's was 7%, r²SCAN's 10% and PBEsol's 19%. HSE06's median error in 16 measured quadrupole couplings' sizes was 8%, and 58 of 71 centres had the point group of their source's model. Signs weren't checked, and many of the measured values were read from abstracts or from others' tables. Another 8 measured centres have no finished calculation.", "known_error": "In tests in HSE06 on a few centres, the largest coupling of the atom with the most spin changed by up to 7% in a cell twice as large (5 centres, in SiC, AlN, Si₃N₄ and HfO₂), by up to 3% with a higher cutoff and finer grids (9 centres), and by under 1% when relaxed further (10). In the first two of those tests, weaker couplings changed by up to 11% and 6%. All of those were at the Γ point. For five more centres in smaller cells of InGaZnO₄, In₂O₃ and ZnO, three of them at a mean-value point, the higher cutoff and finer grids changed none by over 4%. In narrower gaps the spin reaches further, and the errors are larger: for Se⁺ in Si, in PBEsol, 512 sites on a mesh changed the nearest Si's coupling by about 20%, and a weaker one by over a factor of two. Each PAW file was tested on a few small radicals or free ions, against all-electron X2C in PySCF in the same functional, with the coupling's operator by our own code. Each isotope below has VASP's error in a for the worst test with s-like spin, and for the worst with pure p or d spin, whose a comes from polarisation alone, where there was such a test. Those errors are percentages of the all-electron HSE06 value, and a positive one lies on the side away from zero. With p or d spin, much of r²SCAN's and PBEsol's difference from HSE06 in a is this error in the core's treatment, so b and the atoms' spins compare the functionals more fairly. The field gradients weren't tested in that way. Quadrupole couplings of B, Zn, Ga, Ge and In may be somewhat off. Searching 61 defects again, with three times the random moves, found a lower state at 7 of their 183 stable charges (4%).", "definitions": "Couplings are for H = S·A·I, with the state's whole spin S, and include the sign of the isotope's magnetic moment. The isotropic part a is the contact term. The axial part b is half of the dipolar principal value of largest size, so an axial tensor has a + 2b along its axis and a − b across it. At g = 2, 28.0 MHz splits a line by 1 mT. Vzz is the electric field gradient's principal value of largest size, and η is |Vxx − Vyy|/|Vzz|. In the methods other than HSE06, b and Vzz are from the principal values whose axes lie nearest to HSE06's. An atom's spin is the net spin, in electrons, of all the space that is nearer to it than to any other atom, so a vacancy's is shared among its neighbours. The parts by angular momentum are those within its PAW sphere, which misses much of a diffuse orbital and can take in some of a neighbour's. Places are in Å from the defect's middle. They and the axes are in the Cartesian frame of the primitive cell below. A small v is a vacancy.", "structure_in_HSE06": {"in_words": "One Mg lies on a 4-fold site of Si, with 3 C at 2.06 to 2.18 Å and 1 N at 2.07 Å. One N lies on a 4-fold site of C, with 3 Si at 1.82 to 1.83 Å and 1 Mg at 2.07 Å. Those two atoms are 2.07 Å apart.", "atoms_as_element_x_y_z_spin": ["Mg 0.86 -0.47 0.34 0.05", "N -0.86 0.47 -0.34 0.01", "Si -2.24 -0.49 0.35 0.00", "Si -0.70 0.39 -2.15 0.00", "Si -0.69 2.16 0.35 0.00", "C 2.58 0.45 -0.32 0.05", "C 0.87 -0.54 2.41 0.05", "C 0.88 -2.55 -0.33 0.55"]}, "spin_on_all_atoms_by_element": {"HSE06": {"C": 0.91, "Mg": 0.05, "N": 0.01, "Si": 0.03}, "DD-PBE0": {"C": 0.9, "Mg": 0.05, "N": 0.01, "Si": 0.04}, "r²SCAN": {"C": 0.91, "Mg": 0.05, "N": 0.01, "Si": 0.03}, "PBEsol": {"C": 0.88, "Mg": 0.04, "N": 0.01, "Si": 0.07}, "PBEsol on the mesh": {"C": 0.87, "Mg": 0.05, "N": 0.0, "Si": 0.07}}, "isotopes": {"²⁵Mg": {"I": "5/2", "γ/2π_MHz/T": -2.608, "Q_barn": 0.199, "natural_abundance_percent": 10.0, "tests_on_radicals": {"with s-like spin": {"all_electron_a_in_HSE06_MHz": -177, "VASP's_error_percent": {"HSE06": 0, "r²SCAN": -6, "PBEsol": 0}}, "VASP's_error_in_b_in_HSE06_percent": 1}}, "¹⁴N": {"I": "1", "γ/2π_MHz/T": 3.078, "Q_barn": 0.02044, "natural_abundance_percent": 99.632, "tests_on_radicals": {"with s-like spin": {"all_electron_a_in_HSE06_MHz": 127, "VASP's_error_percent": {"HSE06": 2, "r²SCAN": 13, "PBEsol": 5}}, "with pure p spin": {"all_electron_a_in_HSE06_MHz": 26.2, "VASP's_error_percent": {"HSE06": 6, "r²SCAN": 67, "PBEsol": 22}}, "VASP's_error_in_b_in_HSE06_percent": 3}}, "¹³C": {"I": "1/2", "γ/2π_MHz/T": 10.708, "natural_abundance_percent": 1.07, "tests_on_radicals": {"with s-like spin": {"all_electron_a_in_HSE06_MHz": 288, "VASP's_error_percent": {"HSE06": 1, "r²SCAN": 9, "PBEsol": 5}}, "with pure p spin": {"all_electron_a_in_HSE06_MHz": 83.2, "VASP's_error_percent": {"HSE06": 5, "r²SCAN": 40, "PBEsol": 19}}, "VASP's_error_in_b_in_HSE06_percent": 3}}, "²⁹Si": {"I": "1/2", "γ/2π_MHz/T": -8.465, "natural_abundance_percent": 4.6832, "tests_on_radicals": {"with s-like spin": {"all_electron_a_in_HSE06_MHz": -416, "VASP's_error_percent": {"HSE06": 1, "r²SCAN": -5, "PBEsol": 2}}, "with pure p spin": {"all_electron_a_in_HSE06_MHz": -145, "VASP's_error_percent": {"HSE06": 3, "r²SCAN": -15, "PBEsol": 8}}, "VASP's_error_in_b_in_HSE06_percent": -1}}}, "about_the_shells": "No symmetry was imposed on the runs. The approximate point group has those of the crystal's operations that keep the nearby atoms within 0.07 Å (0.2 Å in a flexible network, if its bonds match), and the main spins and their couplings within 15%, in HSE06 or on a mesh if one was run. Spins and tensors are averaged over it, since the supercell and its k-point often have less symmetry than the defect. Where they split like nuclei by more than that, the group found is too low. A shell is the nuclei of one element that lie about as far from the defect's middle and whose principal values match within about 5% of the largest, by symmetry or by chance. Its values are their mean, and its place, neighbours and axis are those of one of them. Only the defect's own atoms, those with the most spin and the most strongly coupled are given, and none that lies nearly as close to the defect's image in the next cell. The values are for one frozen structure, whose spin can be gathered on fewer atoms than ESR finds. A real centre that hops or tunnels between like distortions shows their average, and one on another of the host's sites may differ.", "approximate_point_group": "C1", "shells": [{"nucleus": "²⁵Mg", "count": 1, "role": "the defect's own", "place_Å": "0.86 -0.47 0.34", "from_the_nearest_atom_with_the_most_spin_Å": 2.18, "neighbours": "3 C at 2.06 to 2.18 Å and 1 N at 2.07 Å", "spin_on_each_atom": {"HSE06": 0.053, "DD-PBE0": 0.051, "r²SCAN": 0.05, "PBEsol": 0.044, "PBEsol on the mesh": 0.049}, "spin_in_its_sphere_in_HSE06": {"s": -0.002, "p": 0.016, "d": 0.006}, "isotropic_a_MHz": {"HSE06": 5.66, "DD-PBE0": 5.74, "r²SCAN": 4.1, "PBEsol": 2.7, "PBEsol on the mesh": 3.0}, "axial_b_MHz": {"HSE06": -3.39, "DD-PBE0": -3.19, "r²SCAN": -3.19, "PBEsol": -2.57, "PBEsol on the mesh": -2.86}, "principal_values_in_HSE06_MHz": [9.09, 9.02, -1.12], "axis_of_b_in_HSE06": "0.16 0.91 0.39", "quadrupole_coupling_eQVzz/h_MHz": {"HSE06": 13.4, "DD-PBE0": 12.2, "r²SCAN": 12.0, "PBEsol": 9.18, "PBEsol on the mesh": 9.7}, "η_in_HSE06": 0.83}, {"nucleus": "¹⁴N", "count": 1, "role": "the defect's own", "place_Å": "-0.86 0.47 -0.34", "from_the_nearest_atom_with_the_most_spin_Å": 3.48, "neighbours": "3 Si at 1.82 to 1.83 Å and 1 Mg at 2.07 Å", "spin_on_each_atom": {"HSE06": 0.007, "DD-PBE0": 0.007, "r²SCAN": 0.007, "PBEsol": 0.007, "PBEsol on the mesh": 0.004}, "spin_in_its_sphere_in_HSE06": {"p": 0.006}, "isotropic_a_MHz": {"HSE06": -0.02, "DD-PBE0": 0.0, "r²SCAN": 0.35, "PBEsol": 0.14, "PBEsol on the mesh": -0.21}, "core's_part_of_a_in_HSE06_MHz": -0.46, "axial_b_MHz": {"HSE06": 0.57, "DD-PBE0": 0.55, "r²SCAN": 0.55, "PBEsol": 0.52, "PBEsol on the mesh": 0.24}, "principal_values_in_HSE06_MHz": [1.12, -0.59, -0.58], "axis_of_b_in_HSE06": "-0.39 0.92 0.05", "quadrupole_coupling_eQVzz/h_MHz": {"HSE06": -2.18, "DD-PBE0": -2.18, "r²SCAN": -2.2, "PBEsol": -2.1, "PBEsol on the mesh": -2.04}, "η_in_HSE06": 0.08}, {"nucleus": "¹³C", "count": 1, "role": "the one with the most spin in HSE06", "place_Å": "0.88 -2.55 -0.33", "neighbours": "3 Si at 1.85 to 1.87 Å and 1 Mg at 2.18 Å", "spin_on_each_atom": {"HSE06": 0.546, "DD-PBE0": 0.495, "r²SCAN": 0.495, "PBEsol": 0.367, "PBEsol on the mesh": 0.383}, "spin_in_its_sphere_in_HSE06": {"s": 0.016, "p": 0.289}, "isotropic_a_MHz": {"HSE06": 45.7, "DD-PBE0": 37.4, "r²SCAN": 75.4, "PBEsol": 25.1, "PBEsol on the mesh": 26.6}, "core's_part_of_a_in_HSE06_MHz": -59.1, "axial_b_MHz": {"HSE06": 51.4, "DD-PBE0": 47.0, "r²SCAN": 48.3, "PBEsol": 34.2, "PBEsol on the mesh": 35.7}, "principal_values_in_HSE06_MHz": [149, -5.69, -5.65], "axis_of_b_in_HSE06": "0.03 0.95 0.32"}, {"nucleus": "²⁹Si", "count": 1, "place_Å": "2.46 -3.20 0.39", "from_the_nearest_atom_with_the_most_spin_Å": 1.85, "neighbours": "4 C at 1.85 to 1.89 Å", "spin_on_each_atom": {"HSE06": 0.0, "DD-PBE0": 0.002, "r²SCAN": -0.002, "PBEsol": 0.005, "PBEsol on the mesh": 0.004}, "spin_in_its_sphere_in_HSE06": {"s": -0.003, "p": -0.007, "d": 0.009}, "isotropic_a_MHz": {"HSE06": 29.4, "DD-PBE0": 25.6, "r²SCAN": 26.3, "PBEsol": 17.0, "PBEsol on the mesh": 16.7}, "axial_b_MHz": {"HSE06": 0.44, "DD-PBE0": 0.39, "r²SCAN": 0.57, "PBEsol": 0.36, "PBEsol on the mesh": 0.32}, "principal_values_in_HSE06_MHz": [30.3, 29.1, 28.9], "axis_of_b_in_HSE06": "0.58 0.61 0.55"}, {"nucleus": "²⁹Si", "count": 2, "place_Å": "-0.69 -3.20 0.40", "from_the_nearest_atom_with_the_most_spin_Å": 1.85, "neighbours": "4 C at 1.85 to 1.88 Å", "spin_on_each_atom": {"HSE06": 0.005, "DD-PBE0": 0.006, "r²SCAN": 0.003, "PBEsol": 0.009, "PBEsol on the mesh": 0.009}, "spin_in_its_sphere_in_HSE06": {"s": -0.003, "p": -0.006, "d": 0.011}, "isotropic_a_MHz": {"HSE06": 27.6, "DD-PBE0": 24.0, "r²SCAN": 24.9, "PBEsol": 15.7, "PBEsol on the mesh": 15.6}, "axial_b_MHz": {"HSE06": -0.71, "DD-PBE0": -0.7, "r²SCAN": -0.66, "PBEsol": -0.54, "PBEsol on the mesh": -0.57}, "principal_values_in_HSE06_MHz": [28.9, 27.7, 26.2]}, {"nucleus": "¹³C", "count": 1, "place_Å": "-0.67 -4.97 -0.25", "from_the_nearest_atom_with_the_most_spin_Å": 2.88, "neighbours": "4 Si at 1.88 to 1.90 Å", "spin_on_each_atom": {"HSE06": 0.06, "DD-PBE0": 0.061, "r²SCAN": 0.062, "PBEsol": 0.06, "PBEsol on the mesh": 0.057}, "spin_in_its_sphere_in_HSE06": {"s": 0.003, "p": 0.036}, "isotropic_a_MHz": {"HSE06": 13.3, "r²SCAN": 16.0, "PBEsol": 8.4, "PBEsol on the mesh": 11.4}, "core's_part_of_a_in_HSE06_MHz": -7.26, "axial_b_MHz": {"HSE06": 6.74, "DD-PBE0": 6.85, "r²SCAN": 7.03, "PBEsol": 6.49, "PBEsol on the mesh": 5.93}, "principal_values_in_HSE06_MHz": [26.8, 6.62, 6.5], "axis_of_b_in_HSE06": "0.36 0.92 0.13"}, {"nucleus": "¹³C", "count": 1, "place_Å": "2.43 -4.98 -0.25", "from_the_nearest_atom_with_the_most_spin_Å": 2.88, "neighbours": "4 Si at 1.88 to 1.90 Å", "spin_on_each_atom": {"HSE06": 0.059, "DD-PBE0": 0.059, "r²SCAN": 0.059, "PBEsol": 0.056, "PBEsol on the mesh": 0.051}, "spin_in_its_sphere_in_HSE06": {"s": 0.003, "p": 0.035}, "isotropic_a_MHz": {"HSE06": 12.7, "r²SCAN": 15.1, "PBEsol": 7.52, "PBEsol on the mesh": 10.2}, "core's_part_of_a_in_HSE06_MHz": -7.13, "axial_b_MHz": {"HSE06": 6.59, "DD-PBE0": 6.61, "r²SCAN": 6.71, "PBEsol": 6.03, "PBEsol on the mesh": 5.42}, "principal_values_in_HSE06_MHz": [25.9, 6.18, 6.01], "axis_of_b_in_HSE06": "-0.26 0.96 0.07"}, {"nucleus": "¹³C", "count": 1, "place_Å": "0.87 -0.53 2.41", "from_the_nearest_atom_with_the_most_spin_Å": 3.4, "neighbours": "3 Si at 1.82 to 1.83 Å and 1 Mg at 2.08 Å", "spin_on_each_atom": {"HSE06": 0.047, "DD-PBE0": 0.049, "r²SCAN": 0.049, "PBEsol": 0.045, "PBEsol on the mesh": 0.054}, "spin_in_its_sphere_in_HSE06": {"s": 0.002, "p": 0.026}, "isotropic_a_MHz": {"HSE06": 8.26, "DD-PBE0": 6.75, "r²SCAN": 9.2, "PBEsol": 3.91, "PBEsol on the mesh": 5.45}, "core's_part_of_a_in_HSE06_MHz": -5.33, "axial_b_MHz": {"HSE06": 4.98, "DD-PBE0": 5.16, "r²SCAN": 5.22, "PBEsol": 4.57, "PBEsol on the mesh": 5.34}, "principal_values_in_HSE06_MHz": [18.2, 3.32, 3.24], "axis_of_b_in_HSE06": "0.05 0.38 0.92"}], "agreement_between_methods": {"about": "Each is against HSE06. The overlap is 1 − Σ|s − s′|/Σ(|s| + |s′|) over all atoms, and is 1 where their spins are the same. The counts and the mean are over the shells above that have a principal value of 5 MHz or more in HSE06, and the mean is of the changes' sizes, in the principal value whose axis lies nearest to that of HSE06's largest.", "DD-PBE0": {"overlap_of_the_atoms'_spins": 0.95, "shells_with_the_same_sign_of_a": "7 of 7", "same_strongest_shell": true, "mean_change_in_the_largest_principal_value_percent": 9}, "r²SCAN": {"overlap_of_the_atoms'_spins": 0.94, "shells_with_the_same_sign_of_a": "7 of 7", "same_strongest_shell": true, "mean_change_in_the_largest_principal_value_percent": 12}, "PBEsol": {"overlap_of_the_atoms'_spins": 0.81, "shells_with_the_same_sign_of_a": "7 of 7", "same_strongest_shell": true, "mean_change_in_the_largest_principal_value_percent": 34}}, "host_crystal": {"space_group": "P6_3mc", "primitive_cell_Å": ["3.0779 0.0000 0.0000", "-1.5390 2.6655 0.0000", "0.0000 0.0000 10.0772"], "supercell_matrix": [[0, 4, 0], [2, -1, -1], [-5, -2, 0]], "nearest_image_Å": 12.3}, "run_times": ["a rough start in PBEsol or PBEsol+U, an HSE06 relaxation, and the couplings in HSE06 and then in the three other methods, and in PBEsol on a mesh, in VASP (160 atoms): 4,015 s on 16 vCPUs (AMD EPYC)."]}